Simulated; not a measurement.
{"material": "amorphous SiO₂/largely crystalline HfO₂ with an oxide layer of 50% Ba and 50% Th", "family": "dipole layers between amorphous silica and largely crystalline hafnia", "design": {"dopant": "Ba", "codopant": "Th", "share": 50}, "added_cations_1e14_per_cm2": {"Ba": 3.63, "Th": 3.63}, "method": "Learned potentials made this structure. NEP89 quenched the two films, and PET-MAD relaxed them, and then, with every mass set to 25 u, melted the middle of the stack at 5000 K, held it at 3200 K for 4.5 ps, cooled it to 1400 K in 9 ps and then to 100 K, and relaxed it. r²SCAN at 500 eV (PAW, Γ point, dipole correction) then relaxed it for up to 12 steps, towards 0.12 eV/Å. Atoms tagged 0 stayed where the potentials put them, and those tagged 2 moved as one body. The undoped stacks' and crystalline oxides' values were calculated beforehand in the DFT code, with the same PAW files. A threshold shift is the vacuum step of a blank, which is the same stack with a layer of HfO₂, less this stack's.", "check_against_measurements": "This method missed its check: for six elements, differences between mean shifts were 0.32 V off, where 0.25 was allowed and predicting no change gives 0.44. That supports a large change's direction, and not its size. The other quantities are unchecked. No measured shift was compared for Ba. No measured shift was compared for Th.", "limits": "There is no silicon channel, gate metal or fixed charge, and the layer was put at the interface by hand. The potentials have no explicit long-range electrostatics. PET-MAD's energies favour large dipoles more than r²SCAN's do, so it probably exaggerates differences between layers. The slab's free faces can set its gap. The melt's height is fixed by an assumed volume for each oxide, which the added thickness mostly repeats.", "note": "This is one small glass. Its step scatters from glass to glass by 0.6 to 1.2 V, depending on the layer, so only the mean of many is a prediction. A state's shares are as the DFT code divides it among the atoms, and another division would give other shares.", "zero_of_the_shifts": "The blank only adds HfO₂ to HfO₂, which should shift nothing, yet its vacuum step lies 0.26 ± 0.05 V from that of the stack with no layer, for an unknown cause. So the zero of these shifts is unsure by about that much, and those from the blank were mostly more negative than the measured ones.", "threshold_shift_of_all_cells_V": {"mean": -1.018, "standard_error": 0.074, "cells": 128, "mean_from_the_stack_with_no_layer": -0.753}, "r2SCAN": {"vacuum_step_hafnia_less_silica_eV": 1.15, "slab_gap_eV": 2.869, "highest_filled_state_shares": {"O": 0.94, "Si": 0.0, "Hf": 0.05, "Th": 0.01, "Ba": 0.0}, "lowest_empty_state_shares": {"O": 0.65, "Si": 0.32, "Hf": 0.0, "Th": 0.0, "Ba": 0.03}, "threshold_shift_V": -2.972, "largest_force_left_eV_per_angstrom": 0.327, "dopants": {"Ba": {"effective_coordination_number": 5.49, "oxygen_bond_angstrom": 2.67, "share_of_its_oxygens_on_Si": 0.52, "share_of_its_oxygens_on_Hf": 0.52}, "Th": {"effective_coordination_number": 5.82, "oxygen_bond_angstrom": 2.347, "share_of_its_oxygens_on_Si": 0.19, "share_of_its_oxygens_on_Hf": 0.76}}, "Si_O_Si_bridges": 43, "oxygens_on_one_Si": 10, "O_O_bonds": 0}, "structure_from_the_learned_potentials": {"cell_angstrom": [10.5, 10.5, 30.0], "elements": "O O Si O O O O O O Si Si Si Si O O Si O Si O O O Si Si O O Si O O Si O O O O Si O Si Si O O Si O O O O O O O O Si O O O Si O O O O Si Si Si Si O Si Si O O O O O Si O O Hf O O Hf O Hf Hf O O O Hf Hf O O Hf O Hf O Hf O O O Hf O Hf O O O O O Hf O O O O O O O O O O O O O O O O Hf O O Hf Hf O O O Hf O O Hf Hf O O O Hf O O Hf Hf O Hf Hf Hf Th O Ba O Ba O O Ba O O Th Th Th O O O Ba O O O", "tags": "11001001010010001110111011101010100111100110100101100101011000010011101021212121212121112222221211111221222211121111211111121122221122221221212211111111111111111111", "positions_angstrom": [[2.536, 3.127, 12.772], [4.375, 8.615, 10.056], [0.344, 5.976, 6.372], [9.718, 9.804, 5.561], [6.631, 2.921, 10.27], [4.152, 6.838, 8.059], [7.251, 0.693, 5.445], [8.011, 4.75, 11.475], [0.529, 8.757, 7.679], [5.615, 8.232, 13.95], [0.458, 9.596, 9.051], [3.5, 6.407, 6.632], [3.765, 4.117, 12.423], [6.832, 5.11, 6.922], [0.654, 3.058, 8.104], [5.507, 4.121, 6.791], [6.875, 10.063, 9.999], [9.677, 8.72, 11.854], [8.199, 5.815, 9.246], [6.113, 8.684, 8.065], [1.305, 2.357, 10.599], [5.39, 3.897, 9.878], [7.292, 5.93, 10.571], [4.323, 5.068, 6.175], [9.781, 7.146, 11.881], [3.006, 9.093, 10.871], [5.028, 3.791, 13.353], [5.189, 3.599, 8.299], [0.266, 2.108, 9.408], [5.562, 2.706, 5.919], [3.953, 8.026, 14.024], [8.28, 10.356, 7.648], [7.17, 7.48, 10.932], [6.818, 10.139, 8.331], [4.544, 0.043, 5.529], [1.022, 2.904, 12.135], [6.896, 9.047, 11.296], [5.809, 9.02, 12.499], [9.929, 9.25, 10.277], [5.759, 1.071, 6.082], [3.595, 9.379, 7.679], [3.314, 5.635, 12.884], [8.244, 9.506, 12.137], [9.48, 6.137, 7.302], [0.333, 1.778, 13.056], [8.721, 3.647, 7.652], [3.735, 7.748, 5.67], [1.842, 9.064, 9.731], [0.486, 8.895, 6.045], [9.286, 2.53, 10.061], [6.14, 6.689, 13.992], [1.92, 6.02, 6.85], [4.563, 8.34, 8.483], [8.041, 2.33, 12.436], [1.916, 9.595, 5.6], [5.816, 5.442, 10.164], [0.292, 7.362, 5.476], [2.842, 7.176, 13.184], [0.462, 8.516, 14.659], [8.717, 0.44, 6.177], [3.476, 9.358, 6.051], [0.119, 4.393, 5.893], [10.071, 3.192, 6.888], [8.055, 3.101, 11.05], [9.642, 1.796, 6.175], [0.574, 0.648, 8.675], [2.563, 7.693, 11.675], [3.126, 10.321, 11.805], [4.068, 3.818, 10.834], [8.234, 5.179, 7.789], [10.415, 9.301, 13.235], [5.866, 0.78, 7.678], [6.719, 5.836, 23.028], [1.096, 7.988, 18.146], [4.97, 6.95, 22.737], [5.092, 10.098, 20.412], [6.718, 4.463, 24.5], [5.235, 7.013, 19.598], [1.472, 3.173, 24.128], [6.783, 5.887, 20.697], [3.221, 4.464, 24.499], [6.801, 0.601, 20.892], [8.47, 8.423, 24.124], [10.381, 6.574, 17.378], [1.473, 9.678, 22.542], [4.436, 5.197, 19.792], [8.429, 7.346, 20.338], [1.688, 0.494, 18.678], [3.219, 5.836, 23.026], [3.219, 9.713, 24.5], [10.22, 0.59, 23.024], [10.22, 4.466, 24.501], [3.22, 2.023, 24.555], [6.72, 7.272, 24.553], [2.045, 4.172, 16.807], [1.471, 4.427, 22.545], [2.527, 2.031, 19.727], [10.267, 0.605, 20.905], [3.773, 4.875, 15.939], [7.944, 3.198, 20.115], [8.995, 4.887, 17.786], [8.468, 4.428, 22.546], [8.47, 3.172, 24.128], [3.175, 0.386, 20.896], [10.22, 2.024, 24.552], [3.219, 7.272, 24.551], [4.97, 1.701, 22.738], [10.22, 7.275, 24.552], [0.731, 5.405, 15.903], [10.007, 8.367, 20.794], [1.307, 2.452, 16.147], [8.468, 9.677, 22.54], [3.808, 8.402, 19.982], [4.11, 0.896, 16.264], [5.607, 7.507, 17.748], [7.064, 4.316, 15.544], [8.469, 6.952, 22.737], [4.754, 2.136, 19.889], [5.288, 10.326, 18.433], [5.408, 5.026, 14.882], [9.47, 2.332, 18.367], [0.969, 3.059, 20.17], [7.904, 3.269, 17.091], [6.72, 0.587, 23.028], [1.216, 9.713, 15.444], [9.74, 5.763, 20.671], [10.219, 9.716, 24.494], [1.471, 8.423, 24.124], [4.97, 9.674, 22.543], [1.471, 1.704, 22.737], [8.587, 1.205, 20.092], [9.97, 4.173, 19.512], [4.971, 4.425, 22.542], [6.721, 2.022, 24.554], [6.72, 9.714, 24.499], [4.97, 8.42, 24.127], [1.008, 5.066, 18.381], [8.47, 1.703, 22.737], [3.22, 0.587, 23.029], [5.039, 1.76, 17.705], [1.47, 6.952, 22.736], [5.89, 3.877, 20.092], [10.219, 5.838, 23.029], [4.971, 3.172, 24.126], [0.038, 0.858, 17.043], [8.656, 7.513, 18.335], [2.934, 0.871, 14.089], [3.163, 2.895, 18.069], [0.765, 6.035, 10.243], [6.585, 8.493, 20.204], [8.772, 10.348, 18.608], [9.416, 5.273, 14.058], [8.897, 10.216, 15.77], [9.91, 7.651, 15.532], [7.264, 9.297, 17.31], [1.325, 9.187, 20.188], [8.89, 0.956, 13.934], [6.096, 3.647, 18.108], [6.099, 9.087, 15.203], [9.08, 2.433, 15.551], [3.463, 8.885, 16.938], [1.504, 7.371, 14.048], [6.947, 1.416, 17.087], [0.335, 4.337, 12.046]]}, "structure_after_r2SCAN": {"cell_angstrom": [10.5, 10.5, 30.0], "elements": "O O Si O O O O O O Si Si Si Si O O Si O Si O O O Si Si O O Si O O Si O O O O Si O Si Si O O Si O O O O O O O O Si O O O Si O O O O Si Si Si Si O Si Si O O O O O Si O O Hf O O Hf O Hf Hf O O O Hf Hf O O Hf O Hf O Hf O O O Hf O Hf O O O O O Hf O O O O O O O O O O O O O O O O Hf O O Hf Hf O O O Hf O O Hf Hf O O O Hf O O Hf Hf O Hf Hf Hf Th O Ba O Ba O O Ba O O Th Th Th O O O Ba O O O", "tags": "11001001010010001110111011101010100111100110100101100101011000010011101021212121212121112222221211111221222211121111211111121122221122221221212211111111111111111111", "positions_angstrom": [[2.654, 2.96, 12.75], [4.407, 8.651, 10.027], [0.344, 5.976, 6.372], [9.718, 9.804, 5.561], [6.735, 2.933, 10.198], [4.152, 6.838, 8.059], [7.251, 0.693, 5.445], [8.095, 4.739, 11.485], [0.529, 8.757, 7.679], [5.902, 8.051, 13.746], [0.458, 9.596, 9.051], [3.5, 6.407, 6.632], [3.874, 3.947, 12.377], [6.832, 5.11, 6.922], [0.654, 3.058, 8.104], [5.507, 4.121, 6.791], [6.938, 10.088, 9.979], [9.791, 8.66, 11.808], [8.198, 5.765, 9.244], [6.113, 8.684, 8.065], [1.442, 2.274, 10.528], [5.455, 3.871, 9.874], [7.346, 5.912, 10.604], [4.323, 5.068, 6.175], [9.889, 7.083, 11.729], [3.013, 9.014, 10.835], [5.212, 3.576, 13.19], [5.189, 3.599, 8.299], [0.32, 2.1, 9.417], [5.562, 2.706, 5.919], [4.242, 7.82, 13.923], [8.28, 10.356, 7.648], [7.247, 7.493, 10.821], [6.818, 10.139, 8.331], [4.544, 0.043, 5.529], [1.136, 2.732, 12.094], [7.024, 9.045, 11.244], [5.898, 9.023, 12.403], [9.918, 9.276, 10.246], [5.759, 1.071, 6.082], [3.595, 9.379, 7.679], [3.459, 5.471, 12.802], [8.354, 9.422, 12.136], [9.48, 6.137, 7.302], [0.328, 1.624, 12.897], [8.721, 3.647, 7.652], [3.735, 7.748, 5.67], [1.817, 8.951, 9.723], [0.486, 8.895, 6.045], [9.363, 2.542, 10.066], [6.423, 6.522, 13.526], [1.92, 6.02, 6.85], [4.563, 8.34, 8.483], [8.048, 2.302, 12.41], [1.916, 9.595, 5.6], [5.855, 5.413, 10.224], [0.292, 7.362, 5.476], [3.074, 7.026, 13.094], [0.756, 8.474, 14.534], [8.717, 0.44, 6.177], [3.476, 9.358, 6.051], [0.119, 4.393, 5.893], [10.071, 3.192, 6.888], [8.124, 3.095, 11.054], [9.642, 1.796, 6.175], [0.574, 0.648, 8.675], [2.782, 7.554, 11.585], [3.077, 10.274, 11.717], [4.116, 3.703, 10.77], [8.234, 5.179, 7.789], [10.608, 9.166, 13.139], [5.866, 0.78, 7.678], [7.683, 5.382, 22.628], [1.99, 7.684, 17.802], [5.934, 6.495, 22.337], [6.001, 9.823, 19.962], [7.682, 4.009, 24.1], [6.137, 6.642, 19.317], [2.436, 2.718, 23.728], [7.689, 5.557, 20.379], [4.185, 4.009, 24.098], [7.725, 0.22, 20.53], [9.434, 7.968, 23.724], [11.21, 6.308, 17.165], [2.437, 9.224, 22.141], [5.262, 4.877, 19.622], [9.325, 7.073, 20.164], [2.508, 0.194, 18.285], [4.183, 5.382, 22.625], [4.184, 9.259, 24.1], [11.184, 0.135, 22.624], [11.184, 4.012, 24.1], [4.184, 1.568, 24.154], [7.684, 6.818, 24.152], [2.817, 3.963, 16.578], [2.436, 3.973, 22.144], [3.297, 1.683, 19.379], [11.17, 0.166, 20.504], [4.514, 4.809, 15.796], [8.676, 2.856, 19.938], [9.747, 4.675, 17.459], [9.432, 3.973, 22.145], [9.434, 2.718, 23.727], [4.06, 0.022, 20.492], [11.184, 1.57, 24.152], [4.183, 6.818, 24.15], [5.934, 1.247, 22.337], [11.184, 6.821, 24.152], [1.526, 5.261, 15.643], [11.017, 7.929, 20.475], [2.074, 2.288, 15.872], [9.432, 9.223, 22.14], [4.751, 8.113, 19.54], [4.668, 0.567, 16.039], [6.529, 7.042, 17.439], [7.722, 4.331, 15.205], [9.434, 6.498, 22.336], [5.616, 1.692, 19.497], [6.336, 10.078, 17.973], [5.982, 4.848, 14.549], [9.973, 2.097, 18.018], [1.612, 2.608, 19.679], [8.571, 3.198, 16.71], [7.684, 0.132, 22.627], [1.737, 9.546, 15.234], [10.603, 5.415, 20.341], [11.183, 9.261, 24.093], [2.435, 7.968, 23.724], [5.934, 9.22, 22.143], [2.436, 1.25, 22.337], [9.462, 0.894, 19.798], [10.658, 3.853, 19.181], [5.935, 3.971, 22.142], [7.685, 1.568, 24.153], [7.685, 9.259, 24.099], [5.935, 7.966, 23.726], [1.765, 4.766, 18.124], [9.434, 1.249, 22.336], [4.184, 0.132, 22.628], [5.809, 1.468, 17.266], [2.434, 6.498, 22.335], [6.679, 3.458, 19.867], [11.183, 5.384, 22.628], [5.935, 2.717, 23.726], [0.737, 0.707, 16.724], [9.539, 7.191, 18.15], [3.414, 0.752, 13.939], [3.973, 2.656, 17.796], [0.951, 5.935, 10.207], [7.498, 8.186, 19.763], [9.51, 10.077, 18.26], [9.945, 5.221, 13.975], [9.574, 10.044, 15.55], [10.304, 7.537, 15.498], [8.166, 8.69, 17.073], [2.259, 8.852, 19.816], [8.81, 0.941, 14.023], [6.887, 3.315, 17.857], [6.582, 8.749, 14.993], [9.84, 2.372, 15.335], [4.259, 8.597, 16.672], [1.703, 7.262, 13.876], [7.416, 1.527, 15.982], [0.54, 4.22, 11.945]]}, "run_times": ["melt and quench of 2 cells with the learned potential PET-MAD, 64 runs (164 atoms): 2,105 to 6,146 s each on 4 vCPUs (AMD EPYC, Intel Xeon).", "r²SCAN relaxation, 128 runs (164 atoms): 163 to 2,644 s each on 16 vCPUs (AMD EPYC, Intel Xeon).", "HSE06 single point, 4 runs (164 atoms): 470 to 730 s each on 16 vCPUs (AMD EPYC, Intel Xeon)."]}